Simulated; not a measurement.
{"material": "amorphous Ge₂₈As₂₅Se₂₆S₂₁", "family": "infrared chalcogenide glasses", "design": {"base": "Ge", "second": "As", "second_percent": 25, "third": "Se", "third_percent": 26, "fourth": "S", "fourth_percent": 21}, "nominal_atomic_percent": {"As": 25.0, "Ge": 28.0, "S": 21.0, "Se": 26.0}, "method": "One cell of this glass, which learned potentials quenched from the melt and DFT then relaxed. One cell's values scatter about the glass's. The melts were cooled under a load, which was chosen to bring six trial glasses near their measured densities. So fast a quench leaves more disorder than a real glass has, and the composition may really crystallise or unmix. VASP then calculated the cells in r²SCAN+rVV10 at one k-point, without spin. A cell counts as relaxed if no force is over 0.15 eV/Å. A learned potential proposes how the ions follow a strain or a field, and directions in which it slides are pinned. That can leave one cell's modulus a fifth too high. The moduli are Voigt's averages, an upper bound. Neighbours are counted within 0.4 Å of the sum of their covalent radii but not across four-membered rings, and their means are over the atoms. The mean bond length averages each kind of bond's median. The formation energy is from the elements' crystals and molecules, whose runs had their own cutoff and k-meshes, with no correction. The electrons' responses are plain r²SCAN's. The spectrum is of independent electrons on a finer mesh, with the empty bands raised by HSE06's shift. Tauc's line is fitted where α is 100,000 to 400,000 per cm. The index is at 1550 nm, from that spectrum alone. The index leaves out the defects' absorption, below the Tauc gap or under 0.25 eV in r²SCAN. A nearly gapless cell's index can be a fifth from the others'.", "check_against_measurements": {"summary": "Against measurements on chalcogenide films and glasses, this method's mean error, and its root-mean-square error in a change, were: density 3% low and 4% (32 cases, and 1 with no value); Young's modulus 14% low and 20% (32 cases); index 7% high and 11% (18 cases); dielectric constant κ 4% high and 24% (8 cases, and 2 with no value); Tauc gap 22% low and 29% (27 cases). Over amorphous materials of all sorts, they were 1% high and 2% for 50 bond lengths, and 1% high and 13% for 53 coordination numbers. Between like materials the Tauc gap did no better than predicting no change. There were too few cases to judge dielectric constant κ. No formation energy or thermal conductivity was compared.", "properties": {"density": {"bar": "met", "least_change_taken_as_resolved": "10%"}, "Young's modulus": {"bar": "missed, with an error in a change of 20%, against a bar of 13% and 44% for predicting no change", "least_change_taken_as_resolved": "22%"}, "refractive index": {"bar": "missed, with an error in a change of 11%, against a bar of 3.5% and 22% for predicting no change", "least_change_taken_as_resolved": "13%"}, "mean bond length": {"bar": "missed, with an error in a change of 2.7% among films, against a bar of 2% and 22% for predicting no change", "least_change_taken_as_resolved": "4%"}, "mean coordination number": {"bar": "missed, with an error in a change of 13% (15% among films), against a bar of 10% and 69% for predicting no change", "least_change_taken_as_resolved": "17%"}}, "failed": {"Tauc gap, between like materials": "an error in a change of 29%, against a bar of 9% and 24% for predicting no change"}}, "atoms_in_the_cell": {"As": 24, "Ge": 27, "S": 20, "Se": 25}, "density_g_per_cm3": 4.209, "youngs_modulus_gpa": 29.711, "mean_coordination": 2.812, "mean_bond_length_angstrom": 2.388, "formation_energy_ev_per_atom": -0.127, "bulk_modulus_gpa": 19.261, "shear_modulus_gpa": 11.952, "failures": [], "structure_from_the_learned_potential": {"cubic_cell_side_angstrom": 13.619, "positions_angstrom": {"As": [[9.078, 7.901, 4.334], [2.769, 5.414, 10.546], [5.063, 3.703, 9.233], [0.26, 11.29, 4.918], [5.147, 0.019, 7.674], [10.907, 6.916, 0.94], [8.91, 5.583, 1.197], [8.892, 3.528, 9.767], [12.44, 5.162, 1.812], [3.889, 0.612, 11.418], [5.98, 1.457, 5.812], [12.508, 8.133, 4.275], [5.761, 5.915, 5.399], [6.034, 12.076, 0.148], [7.303, 7.061, 0.01], [4.941, 0.688, 3.67], [3.468, 1.784, 9.304], [7.235, 3.541, 7.945], [0.237, 7.097, 2.497], [0.077, 7.609, 8.643], [6.597, 2.096, 2.456], [6.594, 8.032, 4.37], [0.598, 10.383, 1.134], [5.234, 12.459, 10.429]], "Ge": [[9.159, 7.091, 6.689], [0.47, 6.35, 10.712], [8.137, 0.19, 5.82], [0.864, 12.928, 1.1], [11.536, 6.655, 12.216], [9.203, 5.581, 3.671], [5.893, 7.243, 2.138], [4.839, 8.452, 8.6], [11.218, 7.326, 8.837], [2.952, 5.311, 1.681], [12.608, 10.281, 3.067], [7.085, 5.973, 7.451], [2.678, 5.822, 8.051], [8.104, 0.179, 2.33], [2.937, 12.825, 6.863], [13.235, 0.235, 7.235], [11.032, 12.108, 11.086], [0.338, 12.68, 9.283], [10.263, 1.622, 8.79], [10.134, 10.099, 0.398], [8.428, 11.782, 13.239], [3.887, 8.565, 1.291], [7.146, 3.208, 12.961], [1.608, 13.269, 11.373], [3.874, 10.706, 11.307], [2.138, 1.711, 2.183], [5.754, 11.493, 6.65]], "S": [[1.961, 11.432, 8.297], [9.163, 3.55, 0.329], [5.718, 1.849, 0.395], [9.105, 0.231, 0.361], [1.899, 11.179, 12.167], [10.063, 7.494, 10.786], [3.903, 4.102, 7.295], [8.963, 13.609, 7.924], [0.442, 9.109, 5.608], [2.508, 9.985, 2.375], [3.403, 2.38, 3.881], [0.534, 5.794, 7.349], [11.73, 11.541, 13.126], [0.153, 0.771, 2.697], [0.239, 0.514, 12.901], [1.53, 0.821, 6.207], [10.059, 8.874, 7.702], [2.883, 6.966, 0.114], [3.051, 13.489, 1.287], [6.308, 10.052, 8.269]], "Se": [[3.82, 11.185, 5.317], [5.177, 4.983, 2.355], [10.442, 11.04, 2.664], [3.575, 7.713, 6.767], [7.801, 11.467, 5.496], [1.756, 3.259, 10.222], [11.999, 12.227, 6.016], [12.39, 10.922, 9.552], [11.988, 2.267, 7.251], [11.474, 0.839, 10.727], [1.957, 3.477, 0.56], [9.657, 0.706, 4.089], [3.201, 8.693, 10.29], [6.171, 5.338, 12.447], [1.916, 5.937, 3.719], [11.259, 4.448, 3.807], [10.74, 5.445, 7.432], [5.259, 9.761, 13.186], [7.534, 1.944, 11.016], [13.485, 7.997, 12.324], [6.773, 11.756, 2.469], [6.276, 6.855, 9.51], [7.648, 4.305, 4.83], [8.723, 11.738, 10.857], [12.464, 4.671, 11.293]]}}, "structure_relaxed_by_dft": {"cubic_cell_side_angstrom": 13.599, "positions_angstrom": {"As": [[9.059, 7.918, 4.37], [2.765, 5.41, 10.48], [5.051, 3.721, 9.217], [0.26, 11.234, 4.913], [5.131, 0.047, 7.649], [11.041, 6.89, 1.012], [8.954, 5.635, 1.22], [8.885, 3.567, 9.774], [12.469, 5.018, 1.878], [3.829, 0.702, 11.448], [5.988, 1.48, 5.787], [12.514, 8.01, 4.33], [5.661, 6.014, 5.438], [5.946, 12.069, 0.016], [7.381, 7.116, 13.599], [4.956, 0.68, 3.638], [3.47, 1.786, 9.268], [7.225, 3.527, 7.925], [0.274, 6.978, 2.507], [0.057, 7.633, 8.606], [6.657, 2.072, 2.48], [6.583, 8.114, 4.396], [0.578, 10.337, 1.149], [5.251, 12.497, 10.565]], "Ge": [[9.101, 7.118, 6.729], [0.479, 6.337, 10.646], [8.148, 0.24, 5.796], [0.832, 12.9, 1.134], [11.604, 6.702, 12.25], [9.178, 5.582, 3.728], [5.912, 7.293, 2.15], [4.798, 8.455, 8.549], [11.192, 7.347, 8.87], [3.048, 5.277, 1.678], [12.568, 10.167, 3.088], [7.043, 5.983, 7.461], [2.651, 5.8, 7.979], [8.113, 0.129, 2.304], [2.929, 12.854, 6.795], [13.181, 0.255, 7.202], [10.981, 11.959, 11.058], [0.323, 12.703, 9.248], [10.228, 1.619, 8.841], [9.876, 9.946, 0.425], [8.366, 11.773, 13.184], [3.926, 8.576, 1.261], [7.187, 3.21, 12.971], [1.568, 13.253, 11.365], [3.857, 10.736, 11.262], [2.14, 1.728, 2.185], [5.76, 11.508, 6.615]], "S": [[1.927, 11.448, 8.199], [9.193, 3.589, 0.369], [5.736, 1.841, 0.411], [9.163, 0.206, 0.349], [1.887, 11.168, 12.179], [10.115, 7.594, 10.856], [3.899, 4.077, 7.241], [8.942, 0.016, 7.918], [0.445, 9.053, 5.64], [2.509, 9.941, 2.373], [3.427, 2.416, 3.863], [0.499, 5.825, 7.265], [11.623, 11.197, 13.068], [0.126, 0.83, 2.678], [0.138, 0.444, 12.902], [1.486, 0.848, 6.138], [9.985, 8.893, 7.779], [2.915, 6.93, 0.124], [3.023, 13.462, 1.298], [6.345, 9.954, 8.128]], "Se": [[3.838, 11.229, 5.238], [5.285, 4.996, 2.357], [10.403, 10.951, 2.652], [3.587, 7.698, 6.675], [7.854, 11.488, 5.53], [1.704, 3.255, 10.152], [11.968, 12.211, 5.952], [12.402, 10.885, 9.504], [11.964, 2.308, 7.328], [11.381, 0.76, 10.78], [2.001, 3.482, 0.533], [9.674, 0.718, 4.059], [3.123, 8.768, 10.179], [6.227, 5.333, 12.458], [2.004, 5.866, 3.73], [11.213, 4.4, 3.864], [10.66, 5.448, 7.507], [5.296, 9.695, 13.066], [7.518, 1.955, 11.008], [13.567, 8.034, 12.24], [6.756, 11.715, 2.424], [6.184, 6.842, 9.517], [7.571, 4.345, 4.843], [8.674, 11.606, 10.797], [12.443, 4.687, 11.312]]}}, "run_times": ["melt and quench on a learned NEP in LAMMPS, and an anneal on PET-MAD-S 1.6, 6 runs (96 to 104 atoms): 1,099 to 1,202 s each on 4 vCPUs (AMD EPYC).", "r²SCAN+rVV10 relaxation in VASP, 6 runs (96 to 104 atoms): 508 to 1,460 s each on 16 vCPUs (AMD EPYC).", "r²SCAN response to a field in VASP, 3 runs (96 to 104 atoms): 1,895 to 2,577 s each on 16 vCPUs (AMD EPYC, Intel Xeon).", "r²SCAN+rVV10 force constants in VASP, 3 runs (96 to 104 atoms): 514 to 1,035 s each on 16 vCPUs (AMD EPYC).", "r²SCAN+rVV10 elastic constants in VASP, 6 runs (96 to 104 atoms): 827 to 1,537 s each on 16 vCPUs (AMD EPYC).", "HSE06 levels in VASP, 4 runs (96 to 104 atoms): 94 to 220 s each on 16 vCPUs (AMD EPYC, Intel Xeon).", "r²SCAN optical spectrum in VASP, 4 runs (96 to 104 atoms): 440 to 714 s each on 16 vCPUs (AMD EPYC, Intel Xeon).", "r²SCAN response to a field in VASP, with no result: 110 s on 16 vCPUs (AMD EPYC)."]}